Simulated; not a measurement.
{"formula": "InZr2Te4", "space_group": "P2/m", "property": "relaxed structure and formation energy", "method": {"name": "r²SCAN+rVV10", "program": "dft"}, "notes": ["A learned potential took the relaxation's first steps, and DFT finished it. No distortion of lower symmetry was looked for, except any that an order of spins or orbitals brings, so the crystal may be unstable against one.", "The values with spin–orbit coupling rest on a further run, with no atom moved. All the others leave it out.", "The hull is built from a list of measured and predicted phases of these elements, in the same method. Most of those were relaxed by a learned potential and then loosely by DFT, which in a few left the potential's cell as it was.", "In our tests the cohesive energies of 22 transition metals missed by 0.4 eV per atom on average, and a compound carries its elements' errors in proportion.", "The states at the Fermi level are averaged over about 0.1 eV.", "A label such as Zr1 counts that element's sites, in the structure's order.", "The formation energy is relative to fcc In, ω-Zr (lower in r²SCAN+rVV10 than its usual form) and trigonal Te.", "Our list of phases has no other structure of this formula, so none was compared."], "structure": {"cell": {"a": 6.902, "b": 3.989, "c": 8.402, "beta": 90.92}, "sites": [["In", "1a", 0, 0, 0], ["Zr", "1c", 0, 0, 0.5], ["Zr", "1h", 0.5, 0.5, 0.5], ["Te", "2m", 0.3311, 0, 0.2873], ["Te", "2n", 0.1718, 0.5, 0.7136]], "relaxed_in": "r²SCAN+rVV10", "before_relaxation": {"source": "a calculated one from the Alexandria database", "space_group": "P2/m", "cell": {"a": 6.899, "b": 3.983, "c": 8.65, "beta": 91.13}, "sites": [["In", "1a", 0, 0, 0], ["Zr", "1c", 0, 0, 0.5], ["Zr", "1h", 0.5, 0.5, 0.5], ["Te", "2m", 0.3296, 0, 0.2909], ["Te", "2n", 0.1725, 0.5, 0.7108]]}}, "values": {"formation_energy_eV_per_atom": -0.859, "energy_above_hull_meV_per_atom": 50, "cohesive_energy_eV_per_atom": 4.38, "band_gap_eV": 0.0, "states_at_fermi_level_per_eV_per_atom": 0.39, "unenhanced_sommerfeld_coefficient_mJ_per_K2_per_mol_of_atoms": 0.92, "density_g_per_cm3": 5.8, "volume_Å3_per_atom": 33.04, "magnetic_order": "none", "formation_energy_with_spin_orbit_eV_per_atom": -0.85, "band_gap_with_spin_orbit_eV": 0.0, "states_at_fermi_level_with_spin_orbit_per_eV_per_atom": 0.41, "dimensions_of_bonding": 3, "is_polar": false, "nearest_neighbours_Å": {"Zr–Te": 2.91, "In–Te": 3.3}, "neighbours": {"In": "6 Te (2 at 3.30 and 4 at 3.36 Å)", "Zr1": "6 Te at 2.92 Å [ZrTe₆ octahedron, angles 86 to 94°]", "Zr2": "6 Te at 2.91 Å [ZrTe₆ octahedron, angles 86 to 94°]", "Te1": "3 Zr (2 at 2.91 and 1 at 2.92 Å) and 1 In at 3.30 Å", "Te2": "3 Zr (1 at 2.91 and 2 at 2.92 Å) and 2 In at 3.36 Å"}, "shortest_distances_of_other_pairs_Å": {"Zr–Zr": 3.99, "In–In": 3.99}, "lowest_mixture_of_other_formulas": [{"formula": "ZrTe2", "space_group": "P-3m1", "share_of_atoms": 0.804, "formation_energy_eV_per_atom": -1.057, "structure_is_from": "the Materials Project"}, {"formula": "ZrIn6", "space_group": "P6_3/mmc", "share_of_atoms": 0.125, "formation_energy_eV_per_atom": -0.223, "structure_is_from": "our own calculations"}, {"formula": "InTe", "space_group": "R3m", "share_of_atoms": 0.071, "formation_energy_eV_per_atom": -0.439, "structure_is_by_analogy": true}], "energy_above_that_mixture_meV_per_atom": 50}, "notes_on_the_results": {"notes": ["Through its 6 Te, In shares faces with 2 Zr, edges with 2 In, and corners with 12 Zr. Through its 6 Te, Zr1 shares faces with 2 In, edges with 6 Zr, and corners with 4 In. Through its 6 Te, Zr2 shares edges with 6 Zr, and corners with 8 In.", "The relaxed crystal is itself among the listed phases, one from Alexandria.", "No lower state came from starting with parallel or opposed spins."], "on_the_method": {"known_error": "On compounds with a large volume per atom in our tests, it missed measured formation enthalpies by 0.06 eV per atom and volumes by 1.7% on average. Its competing phases and elements may have used any of our builds. Put on one zero, their energies agreed within 0.13 meV per atom in nine of ten, but about one magnetic run in fifty ended in another state."}}, "run_times": {"relaxation_and_ground_state": ["The learned potential PET-MAD, first guess at the structure, which DFT may not use (7 atoms): 16 s on 4 vCPUs (AMD EPYC).", "r²SCAN+rVV10 single point, 4 runs (7 atoms): from 10 s (140 k-points, light settings) to 20 s (40 k-points, spin-polarised) on 4 vCPUs (AMD EPYC), summing to 56 s.", "r²SCAN+rVV10 single point, 8 runs (spin-polarised, light settings): from 7 s (7 atoms, 140 k-points) to 13 s (14 atoms, 84 k-points) on 16 vCPUs (AMD EPYC), summing to 69 s.", "r²SCAN+rVV10 relaxation, 2 runs (7 atoms): 11 s (168 k-points, 6 steps) and 23 s (378 k-points, 5 steps) on 16 vCPUs (AMD EPYC).", "r²SCAN+rVV10 single point with band energies (7 atoms, 192 k-points, bands at 276 k-points): 11 s on 16 vCPUs (AMD EPYC).", "r²SCAN+rVV10 single point with density of states (7 atoms, 96 k-points, 768-point k-mesh for the density of states): 8 s on 16 vCPUs (AMD EPYC).", "r²SCAN+rVV10+SOC single point with density of states (7 atoms, 96 k-points, 768-point k-mesh for the density of states): 29 s on 16 vCPUs (AMD EPYC).", "Together these used 45 vCPU-minutes."]}}